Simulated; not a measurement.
{"formula": "Na2MgZnBi2", "space_group": "Ibam", "property": "effective masses", "method": {"name": "r²SCAN+rVV10 without spin–orbit coupling or phonons, as the bare bands' conductivity masses, averaged over each edge's carriers at 300 K", "program": "The DFT code and BoltzTraP2 26.3.1", "known_error": "In our tests on two lead chalcogenides, of whose gaps spin–orbit coupling takes much, masses without it were about four times the measured ones or more."}, "notes": ["A carrier's mass is the harmonic mean over directions.", "The distance to the next band is the least at one k-point, among the states within 0.1 eV of the edge.", "Coordinates of k are in the reciprocal axes of the conventional cell.", "The remaining notes are on the crystal's structure and ground state.", "Without spin–orbit coupling, the gap in r²SCAN+rVV10 of a compound of Pb, Bi or Po can be far wider than the real one, as it is in PbTe and Bi₂Te₃.", "With spin–orbit coupling a gap in r²SCAN+rVV10 is usually too narrow, so it needn't be nearer the real one than the gap without."], "caution": "Some of these results are doubtful; see the notes after them.", "values": {"electron_mass_mₑ": 0.35, "electron_masses_by_direction_mₑ": {"along a": 0.24, "along c": 0.38, "along b": 0.57}, "electron_density_of_states_mass_mₑ": 0.36, "effective_density_of_conduction_states_at_300_K_per_cm3": 5.5e+18, "conduction_bottom_at": "zone-boundary point k = (0, 1, 0)", "distance_to_the_next_conduction_band_eV": 0.25, "hole_mass_mₑ": 0.3, "hole_masses_by_direction_mₑ": {"along a": 0.22, "along c": 0.22, "along b": 1.2}, "hole_density_of_states_mass_mₑ": 1.3, "effective_density_of_valence_states_at_300_K_per_cm3": 3.7e+19, "valence_top_at": "Γ", "distance_to_the_next_valence_band_eV": 0.0}, "structure": {"cell": {"a": 6.389, "b": 15.318, "c": 6.576}, "sites": [["Na", "8j", 0.2471, 0.327, 0], ["Mg", "4a", 0, 0, 0.25], ["Zn", "4b", 0.5, 0, 0.25], ["Bi", "8j", 0.2402, 0.6155, 0]], "relaxed_in": "r²SCAN+rVV10", "starting_structure": "a calculated one from the Alexandria database"}, "ground_state": {"method": "r²SCAN+rVV10", "program": "dft", "energy_above_hull_meV_per_atom": 9, "magnetic_order": "none"}, "notes_on_the_results": {"notes": ["Spin–orbit coupling, which is left out, takes much of HSE06's gap, so the real masses may be far from these, and even several times lighter.", "HSE06 puts the conduction bottom at Γ, so the electrons' masses may differ from these.", "With spin–orbit coupling HSE06 leaves little or no gap, so the real crystal may be a semimetal without these band edges."]}, "run_times": {"this_property": ["r²SCAN+rVV10 single point with band energies, 6 runs (12 atoms, 75 k-points): from 7 s (bands at 259 k-points) to 16 s (bands at 320 k-points) on 16 vCPUs, summing to 66 s.", "BoltzTraP2, band interpolation and Boltzmann transport (12 atoms, 5 bands, 690 irreducible k-points): 13 s on 4 vCPUs (AMD EPYC).", "Together these used 18 vCPU-minutes."]}}